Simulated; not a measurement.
{"formula": "Ca2ZnSn", "space_group": "P2_1/m", "property": "relaxed structure and formation energy", "method": {"name": "r²SCAN", "program": "dft", "known_error": "On alloys and other crystals with few anions or none in our tests, it missed measured formation enthalpies by 0.05 eV per atom and volumes by 1.5% on average. Its competing phases and elements may have used any of our builds. Put on one zero, their energies agreed within 0.13 meV per atom in nine of ten, but about one magnetic run in fifty ended in another state."}, "notes": ["A learned potential took the relaxation's first steps, and DFT finished it. No distortion of lower symmetry was looked for, except any that an order of spins or orbitals brings, so the crystal may be unstable against one.", "The values with spin–orbit coupling rest on a further run, with no atom moved. All the others leave it out.", "The hull is built from a list of measured and predicted phases of these elements, in the same method. Most of those were relaxed by a learned potential and then loosely by DFT, which in a few left the potential's cell as it was.", "A label such as Ca1 counts that element's sites, in the structure's order.", "The formation energy is relative to fcc Ca, hcp Zn and grey Sn.", "r²SCAN puts grey tin, the reference for Sn, about 0.1 eV per atom too far below white tin, the metal (against the real difference in Mehl et al., arXiv:2010.07168). So a metal's formation energy can be about 0.1 eV too high for each Sn atom, as our fit to measured intermetallics also finds, with a wide scatter. That changes its energy above the hull only where elemental Sn is a competing phase."], "caution": "Some of these results are doubtful; see the notes after them.", "structure": {"cell": {"a": 6.251, "b": 4.562, "c": 8.257, "beta": 109.35}, "sites": [["Ca", "2e", 0.2082, 0.25, 0.4185], ["Ca", "2e", 0.21, 0.25, 0.9356], ["Zn", "2e", 0.6428, 0.25, 0.7871], ["Sn", "2e", 0.6484, 0.25, 0.2867]], "relaxed_in": "r²SCAN", "before_relaxation": {"source": "a guess, made by putting other elements into a known structure and scaling its cell", "space_group": "P2_1/m", "cell": {"a": 6.291, "b": 4.516, "c": 8.321, "beta": 109.53}, "sites": [["Ca", "2e", 0.2043, 0.25, 0.4241], ["Ca", "2e", 0.2176, 0.25, 0.9313], ["Zn", "2e", 0.6342, 0.25, 0.7801], ["Sn", "2e", 0.6448, 0.25, 0.2873]]}}, "values": {"formation_energy_eV_per_atom": -0.571, "energy_above_hull_meV_per_atom": 47, "cohesive_energy_eV_per_atom": 2.8, "band_gap_eV": 0.0, "states_at_fermi_level_per_eV_per_atom": 0.06, "unenhanced_sommerfeld_coefficient_mJ_per_K2_per_mol_of_atoms": 0.13, "density_g_per_cm3": 3.95, "volume_Å3_per_atom": 27.77, "magnetic_order": "none", "formation_energy_with_spin_orbit_eV_per_atom": -0.572, "band_gap_with_spin_orbit_eV": 0.0, "states_at_fermi_level_with_spin_orbit_per_eV_per_atom": 0.06, "dimensions_of_bonding": 3, "is_polar": false, "nearest_neighbours_Å": {"Zn–Sn": 2.86, "Ca–Zn": 3.15}, "neighbours": {"Ca1": "3 Zn (2 at 3.16 and 1 at 3.34 Å), 4 Sn (2 at 3.24, 1 at 3.28 and 1 at 3.30 Å) and 7 Ca at 3.94 to 4.13 Å", "Ca2": "4 Zn (2 at 3.15, 1 at 3.32 and 1 at 3.35 Å), 3 Sn (2 at 3.23 and 1 at 3.26 Å) and 5 Ca (2 at 3.88, 2 at 3.94 and 1 at 3.99 Å)", "Zn": "2 Sn at 2.86 Å (106° apart) and 7 Ca at 3.15 to 3.35 Å", "Sn": "2 Zn at 2.86 Å (106° apart) and 7 Ca at 3.23 to 3.30 Å"}, "lowest_mixture_of_other_formulas": [{"formula": "Ca2Sn", "space_group": "Pnma", "share_of_atoms": 0.625, "formation_energy_eV_per_atom": -0.766, "structure_is_from": "the Materials Project"}, {"formula": "CaZn5", "space_group": "P6/mmm", "share_of_atoms": 0.25, "formation_energy_eV_per_atom": -0.263, "structure_is_from": "the Materials Project"}, {"formula": "CaZnSn", "space_group": "P6_3mc", "share_of_atoms": 0.125, "formation_energy_eV_per_atom": -0.59, "structure_is_from": "the Materials Project"}], "energy_above_that_mixture_meV_per_atom": 47}, "notes_on_the_results": {"notes": ["The states at the Fermi level are averaged over about 0.1 eV. Its bands overlap so little that this average may be what gives it most of them, so they and the Sommerfeld coefficient are only rough.", "Another structure of this formula, one from the Materials Project in space group Fm-3m, lies 17 meV per atom above the crystal.", "No moments survive from a start with parallel spins.", "It has no gap, as the valence and conduction bands overlap, by at least 0.07 eV.", "With spin–orbit coupling it has no gap, as the valence and conduction bands overlap by at least 0.08 eV. Without it there is none, as they overlap by at least 0.07 eV. The two overlaps come from different k-points, so a change in them needn't all be the coupling's.", "Its bands, in r²SCAN, touch or overlap only slightly, and that functional can close a real gap."]}, "run_times": {"relaxation_and_ground_state": ["The learned potential PET-MAD, first guess at the structure, which DFT may not use (8 atoms): 10 s on 4 vCPUs (AMD EPYC).", "r²SCAN single point, 4 runs (8 atoms): from 19 s (150 k-points, light settings) to 34 s (150 k-points, spin-polarised, light settings) on 4 vCPUs (Intel Xeon), summing to 1.7 min.", "r²SCAN single point (8 atoms, 420 k-points): 14 s on 16 vCPUs (Intel Xeon).", "r²SCAN relaxation (8 atoms, 180 k-points, 6 steps): 16 s on 16 vCPUs (Intel Xeon).", "r²SCAN single point with band energies (8 atoms, 200 k-points, bands at 297 k-points): 10 s on 16 vCPUs (AMD EPYC).", "r²SCAN single point with band energies, 2 runs (8 atoms, 200 k-points): 25 s (bands at 34 k-points) and 38 s (bands at 33 k-points) on 4 vCPUs (Intel Xeon).", "r²SCAN single point with density of states (8 atoms, 96 k-points, 768-point k-mesh for the density of states): 13 s on 16 vCPUs (Intel Xeon).", "r²SCAN+SOC single point with density of states (8 atoms, 96 k-points, 768-point k-mesh for the density of states): 3.3 min on 16 vCPUs (Intel Xeon).", "r²SCAN+SOC single point with band energies (8 atoms, 96 k-points, bands at 15 k-points): 13 s on 16 vCPUs (Intel Xeon).", "Together these used 82 vCPU-minutes."]}}